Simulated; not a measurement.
{"formula": "Ca4AgAu3", "space_group": "Pmm2", "property": "orbital make-up of the electronic states", "method": {"name": "r²SCAN, with Löwdin's projections of the states", "program": "our DFT code", "known_error": "In our tests on 61 crystals, our DFT code and VASP agreed within 0.05 eV on a centre and 1 point on a share nine times in ten, but another choice of orbitals often changes a share by 10 to 60% of itself, and typically moves a centre by 0.1 eV, or by 0.3 for an early metal's d and 0.7 for a metal's p."}, "notes": ["Our DFT code projects the states on free atoms' orbitals, made orthogonal by Löwdin's method, and our own script averages over energy, so counts and shares are approximate.", "A shell's centre is the mean energy of the middle 80% of its filled states, over all its element's atoms, and its marks are the means around their 10% and 90% points. Its count includes its share of the bonds, so a formally empty shell has one too.", "Energies are from the Fermi level, and states are counted down to −12 eV. A shell may have gaps between its marks, so its centre is a mean and needn't be a level. Weight in a distant band can pull a mark far out, and the centre too.", "Densities of states are of both spins, and are converged to about 5%, except beside narrow peaks and in dips. Those at the Fermi level are averaged over about 0.1 eV, so beside a steep edge they take in its tail.", "The empty d shell of Ca is projected on for the shares, and not for the counts.", "The d shell of Ca is wide enough to take in part of the neighbours' states, so its weight at the Fermi level can be too high.", "These states are calculated without spin–orbit coupling, which would split Au 5d."], "caution": "Some of these results are doubtful; see the notes after them.", "values": {"filled_shells": {"Ag 4d": {"electrons_per_atom": 9.9, "centre_eV": -5.24, "lower_mark_eV": -5.8, "upper_mark_eV": -4.3}, "Au 5d": {"electrons_per_atom": 9.8, "centre_eV": -4.8, "lower_mark_eV": -5.7, "upper_mark_eV": -4.0}}, "states_at_the_fermi_level_per_eV_per_atom": 0.61, "mean_states_per_eV_per_atom_in_ranges_from_the_fermi_level": {"−1.5 to 0 eV": 0.31, "−0.3 to 0 eV": 0.48, "0 to 0.3 eV": 0.57, "0 to 1.5 eV": 0.69}, "shares_at_the_fermi_level_percent": {"Ca 3d": 45, "Au 5d": 3, "Ag 4d": 1, "the rest": 51}, "states_at_the_fermi_level_per_eV_per_atom_of_its_element": {"Ca 3d": 0.56, "Ag 4d": 0.031, "Au 5d": 0.043}}, "structure": {"cell": {"a": 4, "b": 4.601, "c": 11.099}, "sites": [["Ca", "1a", 0, 0, 0], ["Ca", "1b", 0, 0.5, 0.2752], ["Ca", "1c", 0.5, 0, 0.4911], ["Ca", "1d", 0.5, 0.5, 0.7766], ["Ag", "1a", 0, 0, 0.7111], ["Au", "1b", 0, 0.5, 0.558], ["Au", "1c", 0.5, 0, 0.2158], ["Au", "1d", 0.5, 0.5, 0.055]], "relaxed_in": "r²SCAN", "starting_structure": "a calculated one from the Alexandria database"}, "ground_state": {"method": "r²SCAN", "program": "our DFT code", "energy_above_hull_meV_per_atom": 4, "magnetic_order": "none"}, "notes_on_the_results": {"notes": ["Within 1.5 eV of the Fermi level the density of states, per eV and atom and averaged over about 0.1 eV, is highest (0.99) at +0.75 eV. Within 1.5 eV of the Fermi level it is lowest (0.095) at the lower end of that range.", "The rest of the states lies in shells that aren't named, such as most elements' outer s, or in no orbital, as between the atoms. At the Fermi level it is so large that the named shells are a poor description. Most metals' empty p shells aren't projected on, so their neighbours' counts and shares take in part of that weight."]}, "run_times": {"this_property": ["Our DFT code, r²SCAN single point with density of states, 2 runs (8 atoms, 288 k-points, 1,344-point k-mesh for the density of states): 28 to 50 s each on 16 vCPUs (AMD EPYC).", "Of these, the runs added for the analysis of the shells (methods run: r²SCAN) used 7.5 vCPU-minutes.", "Of these, the runs added for the analysis of the Fermi level (methods run: r²SCAN) used 13 vCPU-minutes.", "A calculation may also rest on runs that weren't added for it."]}}